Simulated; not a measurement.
{"molecule": "CCl3Br", "what": "The cross section and rate for the ionisation of bromotrichloromethane by electrons, with its polarisability, in the gas", "formula": "CBrCl3", "about": "Each species is calculated as one molecule in vacuum, in its lowest form found. Molecules are chosen to fill series, and some have never been made.", "series": ["The ions of MCl3Br, in the gas", "The ions of CBrX3, in the gas", "The ions of CCl3X, in the gas", "The ions of CClₙBr, in the gas", "The ions of CCl₄₋ₙBrₙ, in the gas"], "method": {"structure": "The lowest form found of the neutral, a singlet, from starts that the learned potential OrbMol-v2 proposed. It was relaxed in ωB97X-D3(BJ), in PySCF.", "cross_section": "The binary-encounter-Bethe (BEB) model of Kim and Rudd (Phys. Rev. A 50, 3954), a formula with no fitted constant, on the binding and kinetic energies of Hartree–Fock orbitals from PySCF 2.15.1. Those are in def2-TZVP. The level with the largest share (94%) of the orbital that ωB97X-D3(BJ)'s ion lacks is moved to ωB97M-V's vertical ionisation energy, as is any that lies above that, and the others keep Hartree–Fock's energies, which are often too deep. The rates depend strongly on those levels, so they're rougher than the peak. It's the total over all the ions that a collision gives, but leaves out excitation followed by autoionisation. Orbitals of like energies are listed together. Atoms beyond Ne have that basis uncontracted, and SBKJC core potentials, after Huo and Kim (Chem. Phys. Lett. 319, 576). Ionisation from those cores is left out.", "on_G₀W₀'s_levels": "The same sum, on ωB97X-D3(BJ)'s orbitals in that basis, with their binding energies from PySCF's G₀W₀ (density-fitted, by analytic continuation), and with no level moved. Each estimates a band of the photoelectron spectrum, without spin–orbit coupling, though beyond about 20 eV a real band often breaks up into satellites. Levels that DFT puts deeper than 40 eV only keep DFT's energies, and are marked so. A level's make-up is Löwdin's, in the free atoms' orbitals.", "dipole_and_polarisability": "ωB97M-V without its VV10 term, in PySCF, with all electrons in x2c-TZVPPall and diffuse functions. The polarisability is the electronic part alone, from the dipole in small static fields."}, "checks_against_measurements": ["On 13 measured peak cross sections of main-group molecules (etchants, CO2 and halides of Si, Ga, Ge and Sn), BEB on Hartree–Fock's levels is off by a mean of 1.54 Å² (20.6%), and it misses the limits that were set beforehand (20% in values, 50% in their differences, and 85% of those with the right sign). Its mean signed error is -9.8%, and its largest is 3.71 Å². Its differences between related molecules are 38% off, and 10 of the 11 that are clearly not zero have the right sign. On those 13, BEB on G₀W₀'s levels is off by 22.7%, and misses the limits too. On 7 more (alcohols, oxides of nitrogen and C2H2), which are too few to judge, the two are off by 12.5% and 20.6%, or 16.1% and 19.5% with a rough value for SiMe4.", "The rates, and the cross sections away from the peak, aren't checked.", "On 240 measured photoelectron bands up to 20 eV, of 50 small closed-shell molecules with no metal (matched in order), G₀W₀ is off by a mean of 0.24 eV (1.6%) and at most 1.0 eV, which passes the limit of 3% that was set beforehand. On 58 measured first bands of closed shells, many with heavy atoms, G₀W₀ is off by a mean of 0.15 eV (1.3%) and at most 0.5 eV, which passes the limit of 3% that was set beforehand. Radicals' aren't checked.", "On 16 measured polarisabilities (of hydrides, halides, three metallocenes and OsO4), ωB97M-V is off by a mean of 0.31 Å³ (3.6%), which passes the limit of 6% that was set beforehand, as do its trends. Its mean signed error is -2.2%, and its largest is 0.93 Å³. Its differences between related molecules are 11% off, and 23 of the 23 that are clearly not zero have the right sign."], "vertical_ionisation_energy_eV": {"ωB97M-V": 10.83, "PBE0-D3(BJ)": 10.58, "r²SCAN-D4": 10.35, "B2GP-PLYP-D3(BJ)": 10.86, "CCSD(T)": 10.93}, "Hartree–Fock_orbitals_[binding_eV,kinetic_eV,electrons]": [[11.7, 21.7, 4, "moved to the ionisation energy"], [12.4, 26.6, 2], [12.7, 25.7, 2], [13.1, 25.2, 4], [14.2, 22.5, 4], [17.4, 23.0, 2], [17.8, 25.7, 4], [22.5, 29.9, 2], [29.2, 14.9, 2], [30.7, 16.3, 4], [34.6, 20.2, 2], [312.6, 436.5, 2]], "BEB_cross_section_Å²": {"12 eV": 0.315, "15 eV": 1.93, "20 eV": 5.32, "30 eV": 9.99, "50 eV": 13.8, "70 eV": 14.4, "100 eV": 13.9, "200 eV": 10.7, "500 eV": 6.16, "1000 eV": 3.7}, "its_peak": {"eV": 70, "Å²": 14.4}, "BEB_rate_coefficient_for_Maxwellian_electrons_m³_per_s": {"kT = 2 eV": {"value": 2.7e-16, "with_the_methods'_highest_and_lowest_ionisation_energies": [2.6e-16, 3.3e-16]}, "kT = 3 eV": {"value": 2.5e-15, "with_the_methods'_highest_and_lowest_ionisation_energies": [2.5e-15, 2.9e-15]}, "kT = 5 eV": {"value": 1.8e-14, "with_the_methods'_highest_and_lowest_ionisation_energies": [1.8e-14, 2e-14]}, "kT = 10 eV": {"value": 9.9e-14, "with_the_methods'_highest_and_lowest_ionisation_energies": [9.9e-14, 1e-13]}}, "on_G₀W₀'s_levels": {"G₀W₀_levels_[binding_eV,kinetic_eV,electrons,make-up]": [[11.1, 22.5, 4, "69% Br 4p, 31% Cl 3p"], [11.7, 26.9, 2, "100% Cl 3p"], [12.1, 25.5, 2, "75% Cl 3p, 22% Br 4p"], [12.4, 24.6, 4, "81% Cl 3p"], [13.3, 22.4, 4, "90% Cl 3p"], [16.3, 23.7, 2, "31% Cl 3p, 30% C 2p"], [16.6, 26.2, 4, "56% Cl 3p, 27% C 2p"], [20.3, 30.5, 2, "34% Cl 3s, 30% Cl 3p"], [25.4, 15.1, 2, "69% Br 4s"], [26.0, 16.5, 4, "79% Cl 3s, 20% C 2p"], [29.5, 21.0, 2, "46% Cl 3s, 35% C 2s"], [286.1, 436.1, 2, "100% C 1s", "DFT's"]], "BEB_cross_section_Å²": {"12 eV": 0.263, "15 eV": 2.35, "20 eV": 6.13, "30 eV": 11.3, "50 eV": 15.3, "70 eV": 15.9, "100 eV": 15.2, "200 eV": 11.7, "500 eV": 6.64, "1000 eV": 3.97}, "its_peak": {"eV": 68, "Å²": 15.9}, "BEB_rate_coefficient_for_Maxwellian_electrons_m³_per_s": {"kT = 2 eV": 3.1e-16, "kT = 3 eV": 3e-15, "kT = 5 eV": 2.1e-14, "kT = 10 eV": 1.1e-13}, "agreement": "Its first level, at 11.06 eV, is 1% above ωB97M-V's vertical ionisation energy without its spin–orbit shift. Its peak is 10% above that on Hartree–Fock's levels, and its rate at kT = 3 eV is 16% above theirs."}, "in_ωB97M-V": {"dipole_moment_D": 0.12, "mean_polarisability_Å³": 11.5}, "atoms_in_ωB97X-D3(BJ)_Å": "C 0.000 0.000 0.000; Cl -0.852 -1.530 -0.147; Cl -1.144 1.328 -0.130; Cl 0.815 0.073 1.556; Br 1.306 0.146 -1.414", "run_times": ["ωB97X-D3(BJ) relaxations of a neutral species, with its vibrations, and its single points in four functionals and with spin–orbit coupling, and its ions at that structure, its Hartree–Fock orbitals and its dipole in small fields, in PySCF (5 atoms): 448 s on 4 vCPUs (AMD EPYC).", "ωB97X-D3(BJ) single points of a neutral and its cation, with the neutral's Hartree–Fock orbitals and G0W0 levels, in PySCF (5 atoms): 64 s on 4 vCPUs (AMD EPYC)."]}